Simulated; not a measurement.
{"formula": "SrAu2GeSe2S2", "space_group": "C2", "property": "spontaneous polarisation and its reversal", "method": {"name": "r²SCAN+rVV10, with a search for a non-polar structure from which the Berry phase could be followed, at 0 K", "program": "The DFT code, with our own scripts for that search", "known_error": "The error of these figures isn't known, since our tests against measurement counted no such run."}, "notes": ["Of six far references that were found, DFT was given only the two that a learned potential, PET-OMat, chose after relaxing each itself. No value here is the potential's.", "References were sought only in the crystal's primitive cell. An antipolar order that needs a larger cell wasn't tried, and could lie far lower, even below the crystal.", "The search can miss a real ferroelectric, as in our tests it did NaNO₂, which reverses by turning its groups.", "The values leave out spin–orbit coupling."], "caution": "Some of these results are doubtful; see the notes after them.", "structure": {"cell": {"a": 10.358, "b": 7.616, "c": 6.485, "beta": 128.1}, "sites": [["Sr", "2a", 0, 0, 0], ["Au", "2b", 0, 0.3077, 0.5], ["Au", "2b", 0, 0.694, 0.5], ["Ge", "2a", 0, 0.5133, 0], ["Se", "4c", 0.1757, 0.3285, 0.9761], ["S", "4c", 0.1581, 0.6838, 0.3571]], "relaxed_in": "r²SCAN+rVV10", "starting_structure": "a calculated one from the Open Quantum Materials Database"}, "values": {"spontaneous_polarisation_μC_per_cm2": null, "switching_barrier_upper_bound_meV_per_atom": null, "polar_well_depth_upper_bound_meV_per_atom": null, "ideal_switching_field_upper_bound_MV_per_cm": null}, "ground_state": {"method": "r²SCAN+rVV10", "program": "dft", "energy_above_hull_meV_per_atom": 55, "magnetic_order": "none"}, "notes_on_the_results": {"notes": ["This run failed a check, so its figures are only in these notes, as calculated, and aren't given as values. The non-polar structure that was found is so distant that, without a firm path to it, it says little of the polar well.", "No polarisation or barrier is given. The reference is a non-polar structure halfway to the reversed crystal, but it has no gap, or one under 0.15 eV, in r²SCAN+rVV10 (whose gaps are usually too narrow). Each atom is taken straight to a nearby place of its kind in the reversed copy, so routes on which a group turns far, and most on which layers slide, aren't tried.", "Relaxed with its symmetry held, the reference has space group Fmmm, and came out 306 meV per atom above the crystal.", "With its own axes and origin, it has a = 7.392 Å, b = 9.767 Å and c = 10.094 Å, with Sr at 4a (0, 0, 0), Au at 8f (0.25, 0.25, 0.25), Ge at 4b (0, 0, 0.5), Se at 8e (0.25, 0.25, 0) and S at 8d (0.25, 0, 0.25).", "Another reference, in space group C222, lies 315 meV per atom above the crystal. It gives no polarisation, since it has no gap, or one under 0.15 eV, in r²SCAN+rVV10 (whose gaps are usually too narrow).", "The reference lies so high that it says little of how firmly the crystal is polar, and no depth is given for the polar well.", "The search found only far references, which take a large shear, or a shift of over 1.2 Å for some atom or 0.56 Å as a root mean square. A real crystal may well not switch by so long a route.", "The remaining notes are on the crystal's structure and ground state.", "At its size, the gap in r²SCAN+rVV10 is typically 20 to 40% too narrow, by our tests, and can be under half the real one."]}, "run_times": {"this_property": ["The learned potential PET-OMat, screening of polarisation-switching paths (8 atoms, 6 paths): 20 s on 4 vCPUs (Intel Xeon).", "r²SCAN+rVV10 relaxation, 5 runs (8 atoms): from 12 s (108 k-points, 12 steps) to 26 s (200 k-points, 6 steps) on 16 vCPUs, summing to 87 s.", "r²SCAN+rVV10 single point (8 atoms, 500 k-points): 22 s on 16 vCPUs (Intel Xeon).", "Together these used 30 vCPU-minutes."]}}